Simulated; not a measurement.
{"formula": "RbLi4Ag3F12", "space_group": "Im-3", "property": "optical response and colour of a metal", "method": {"name": "r²SCAN", "program": "dft", "known_error": "In our tests on 21 metals, its reflectance near 633 nm missed the measured one by 4 percentage points in the median, but by 19 to 28 in copper, TiN and AuAl₂, and in an earlier test by 38 in VN."}, "notes": ["The spectrum is that of independent particles, without local fields or spin–orbit coupling. The free electrons' damping isn't calculated, but taken as 0.1 eV. The transitions between bands are smeared by 0.1 eV, and their lifetimes, which would smooth peaks and dips, are left out.", "A reflectance is a flat surface's at normal incidence, and the colour is that of its mirror reflection in daylight. They and ε are means over polarisations. The film is free-standing and has that mean ε, and the sunlight is AM1.5G. The sphere is far smaller than the wavelength, and a value for a range is a mean over photon energy.", "These are the figures of the magnetic order that is given, and can change much with that order. The plasma energy and colour can be far off if the moments are false.", "The lowest plasmon is taken as the first energy at which ε₁ rises through zero with an ε₂ under 2, or under 5 if that zero is sharp. The strongest peak of energy loss can lie far higher.", "The remaining notes are on the crystal's structure and ground state.", "Without a U, r²SCAN can turn an insulating oxide or halide with moments into a metal.", "r²SCAN can give a metal moments that are too large, or that the real one lacks, and can choose the wrong order."], "caution": "The crystal's structure or ground state is in some doubt; see the notes after the results.", "values": {"unscreened_plasma_energy_of_free_electrons_eV": 0.14, "lowest_plasmon_eV": 4.31, "interband_onset_eV": 3.06, "width_of_clear_window_above_plasmon_eV": 0.0, "reflectance_percent": {"450 nm": 13, "550 nm": 11, "633 nm": 11, "650 nm": 11}, "permittivity_at_633_nm": {"ε1": 3.9, "ε2": 0.34}, "interband_ε2": {"0.5 eV": 0.0, "0.75 eV": 0.0, "1 eV": 0.0, "1.25 eV": 0.11, "1.5 eV": 0.03, "2 eV": 0.38, "3 eV": 0.86, "5 eV": 0.51}, "colour_CIELAB": {"L*": 40, "a*": 0, "b*": -5, "C*": 5}, "sunlight_absorbed_by_an_opaque_piece_percent": 89, "daylight_through_a_10_nm_film_percent": 94, "absorption_of_a_small_sphere_in_water_um2_per_um3": {"400 to 700 nm": 2.2, "700 to 1350 nm": 0.15}, "mean_interband_ε2_from_800_to_2500_nm": 0.03}, "structure": {"cell": {"a": 7.724}, "sites": [["Rb", "2a", 0, 0, 0], ["Li", "8c", 0.25, 0.25, 0.25], ["Ag", "6b", 0, 0.5, 0.5], ["F", "24g", 0, 0.1872, 0.3125]], "relaxed_in": "r²SCAN", "starting_structure": "a calculated one from the Alexandria database"}, "ground_state": {"method": "r²SCAN", "program": "dft", "energy_above_hull_meV_per_atom": 11, "magnetic_order": "ferromagnetic", "kind_of_order_is_decided_in_this_method": false}, "notes_on_the_results": {"notes": ["With the transitions between bands, the lowest plasmon lies at 4.31 eV, where the mean ε₁ rises through zero and ε₂, with the free electrons' part, is 2.6. With such a loss a zero counts only if its width is under a fifth of its energy, and this one's width is 0.80 eV.", "Up to 8 eV, the mean ε₂ of the transitions between bands has local peaks of 0.38 at 2.0 eV and 6.3 at 4.0 eV. It first reaches 1 at 3.06 eV. It is over 1 at the plasmon, so no clear window, in which it would stay under 1, opens there.", "Between 0.5 and 5 eV, a small sphere of it in water absorbs with its most prominent peak at 4.21 eV, where its cross-section for each volume is 77 μm² per μm³ and ε is −0.70 + 3.7i. The sphere's plasmon needs ε₁ near −3.5 and a small ε₂.", "The remaining notes are on the crystal's structure and ground state.", "The magnetic order is undecided, since the lowest states are too close to rank with confidence.", "The ground state's Fermi level lies less than 0.1 eV above a gap of about 0.9 eV, with 2 electrons between them for every 20 atoms, and less than 0.1 eV below a gap of about 0.9 eV, with 1 hole between them for every 20 atoms."]}, "run_times": {"this_property": ["r²SCAN single point with independent-particle optics (20 atoms, 8×8×8 k-mesh, 158 bands, k·p interpolation between the k-points, spin-polarised): 1.7 min on 16 vCPUs (Intel Xeon)."]}}